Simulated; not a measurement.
{"subject": "a clean grain boundary", "material": "Nb (bcc)", "boundary": "Σ5 (110)/(7-10)[001] asymmetric tilt boundary", "method": "Plane-wave PAW DFT in our DFT code, at 0 K, without vibrations or spin–orbit coupling. The cell is a periodic bicrystal of 56 atoms, with two equivalent boundaries about 13 Å apart. r²SCAN relaxed its atoms (to 0.01 eV/Å, from a shaken start in place of the program's test for saddles) and its third vector, with the other two held at r²SCAN's bulk lattice. The boundary's energy is the bicrystal's excess over the perfect crystal, on the same k-points in the plane. The work of separation is the energy to part one boundary into two faces in the same repeat, so it has no plastic work and no larger reconstruction. The faces are as the cut leaves them, and may keep part of the boundary. r²SCAN relaxed the faces on a coarser mesh, and their energy is on the bicrystal's. The values in PBEsol and RPBE are single points on r²SCAN's structures, scaled evenly to each method's own bulk volume. The bicrystal's mesh has 88 k-points, a Gaussian smearing of 0.15 eV is extrapolated to none, and the smooth cutoff's middle is 450 eV in r²SCAN, 450 eV in PBEsol and 450 eV in RPBE. The search for lower electronic states was on for these energies.", "search": "Potentials only proposed the structures. 7,820 trials, many with annealing, varied the grains' slide and the boundary's number of atoms, in repeats of up to 2 coincidence cells. Most ran on the learned potential NEP89, and the learned potential PET-MAD ranked the best. The first two searches, which were independent, ended on the same energy. r²SCAN relaxed 3 candidates, and this is the lowest that ended soundly, or the simplest within 0.003 J/m² plus 0.7% of it. The cut is the weakest that the potential found among 30 flat and wavy ones.", "lab_check": "This sort missed its lab check, of clean boundaries in metals. The median of three of our higher-energy boundaries stood for a polycrystal. The energies were measured hot, and ours are at 0 K. Works of separation are unchecked.", "our_tests": "These are of samples from all our crystals. Of 62 boundaries searched again, about three times as long and from other seeds, 4 fell by 3 to 5% in energy and no other by over 1%. In 30, grains 1.7 times as thick changed the energy by 1.3% on average (at most 6.5%), and the excess volume by 0.03 Å (10% of its mean). Relaxing 13 again, with no symmetry and the program's own tolerances and test for saddles, left 12 within 0.5%, while one grain of the other transformed. On six, VASP's r²SCAN was within 3% of our DFT code's in the work of separation, and in the energy within 4%, or 0.003 J/m² for a twin of 0.02.", "doubts": ["Some of these results are doubtful; see the notes after them."], "geometry": {"disorientation_deg": 36.9, "lower_grain's_directions": {"x": "[001]", "y": "[1-10]"}, "r²SCAN_lattice_constants_A": [3.303, 3.303, 3.303], "in_series": ["the misorientation of the (310) twin, on other planes through [001], at 26.6° (the plane's inclination to (310))"]}, "boundary_energy_J_m2": {"r²SCAN": 1.3, "PBEsol": 1.373, "RPBE": 1.246}, "work_of_separation_J_m2": {"r²SCAN": 3.42, "PBEsol": 3.62, "RPBE": 2.9}, "agreement": "The methods agree on the sign of the boundary's energy, and span 10% of r²SCAN's value. The methods agree on the sign of the work of separation, and span 21% of r²SCAN's value.", "r²SCAN_plain_faces": {"about": "r²SCAN relaxed the perfect crystal's slab, 14 Å thick or more and in its smallest repeat, at the flat cut on this plane that the potential found weakest. Where the grains' planes differ, it's the mean of their two slabs. The work to those faces is the work of that cleaving less the boundary's energy.", "work_of_cleaving_the_perfect_crystal_J_m2": 4.7, "work_of_separation_to_those_faces_J_m2": 3.4}, "r²SCAN_form": {"about": "A bond joins atoms within 3.99 Å. An atom is disturbed if its nearest shells, of twelve or more atoms, lie, as a root mean square, over a tenth of the shortest bond from their places in either grain. A hole's radius is the distance from its middle to the nearest nucleus. Counts are for one boundary.", "excess_volume_A3_per_A2": 0.2, "repeat_in_coincidence_cells": 1, "repeat's_area_A2": 38.6, "the_boundary's_plane_is": "no mirror or glide plane", "disturbed_atoms_per_nm2": 33.7, "net_bonds_missing_per_nm2": 5.2, "bonds_cut_in_separation_per_nm2": 46.7, "shortest_distances_A": {"bicrystal": {"Nb–Nb": 2.57}, "bulk": {"Nb–Nb": 2.86}}, "roomiest_hole's_radius_A": {"bicrystal": 2.2, "bulk": 1.85}}, "r²SCAN_sites": {"about": "The 12 most disturbed of the boundary's unlike sites, and then the bulk's.", "columns": ["element", "height_over_the_boundary_A", "in_each_repeat", "bonds", "shortest_bond_A", "mean_bond_A", "voronoi_volume_A3", "bader_charge_e"], "rows": [["Nb", -0.79, 1, 12, 2.67, 3.02, 17.8, -0.34], ["Nb", -0.63, 1, 14, 2.57, 3.14, 18.8, -0.11], ["Nb", -0.34, 1, 15, 2.66, 3.18, 19.5, 0.06], ["Nb", -0.32, 1, 15, 2.67, 3.18, 19.7, 0.1], ["Nb", 0.55, 1, 14, 2.7, 3.13, 19.4, 0.1], ["Nb", 1.73, 1, 13, 2.66, 3.04, 18.2, -0.08], ["Nb", 1.44, 1, 13, 2.57, 3.02, 17.7, -0.07], ["Nb", -2.77, 1, 14, 2.83, 3.13, 19.6, 0.12], ["Nb", -2.95, 1, 13, 2.69, 2.99, 17.5, -0.03], ["Nb", 1.85, 1, 14, 2.67, 3.12, 19.6, 0.15], ["Nb", -2.82, 1, 13, 2.69, 3.02, 17.9, -0.04], ["Nb", 2.56, 1, 14, 2.73, 3.05, 17.8, 0.0], ["Nb", "bulk", null, 14, 2.86, 3.05, 18.0, 0.0]]}, "r²SCAN_other_forms": [{"repeat_in_coincidence_cells": 1, "boundary_energy_J_m2": 1.313, "excess_volume_A3_per_A2": 0.23}, {"repeat_in_coincidence_cells": 1, "boundary_energy_J_m2": 1.324, "excess_volume_A3_per_A2": 0.22}], "r²SCAN_structure": {"about": "The relaxed bicrystal, in Cartesian Å. One boundary lies at z = 13.28, and the other at about -2.", "cell": [[3.303, 0.0, 0.0], [-1.652, 11.679, 0.0], [0.532, -3.245, 26.563]], "atoms": ["Nb 0.77 5.88 1.06", "Nb -0.83 8.19 1.07", "Nb 0.93 1.21 1.13", "Nb 2.52 3.55 1.18", "Nb 0.90 10.48 1.31", "Nb 2.48 5.87 3.44", "Nb 0.83 3.52 3.46", "Nb 0.83 8.14 3.47", "Nb 2.51 1.19 3.52", "Nb -0.79 10.51 3.54", "Nb 2.46 3.57 5.80", "Nb 0.82 1.21 5.81", "Nb 0.83 5.84 5.82", "Nb 0.83 10.47 5.83", "Nb -0.81 8.11 5.84", "Nb 2.45 1.17 8.10", "Nb -0.86 10.49 8.12", "Nb 0.82 3.54 8.17", "Nb 0.82 8.16 8.19", "Nb 2.47 5.81 8.20", "Nb 0.75 1.20 10.34", "Nb -0.87 8.13 10.46", "Nb 2.37 -1.21 10.51", "Nb 2.48 3.49 10.57", "Nb 0.89 5.80 10.58", "Nb 2.32 0.84 12.50", "Nb 0.64 8.54 12.66", "Nb -0.42 5.79 12.94", "Nb 0.71 3.22 12.97", "Nb 0.55 -0.94 13.83", "Nb 1.89 7.65 14.72", "Nb 1.87 4.47 15.01", "Nb 2.08 1.24 15.13", "Nb 0.36 9.62 15.85", "Nb 0.19 6.30 16.51", "Nb 0.33 3.01 16.68", "Nb 0.36 -0.21 17.08", "Nb 1.89 8.22 17.84", "Nb 1.89 4.92 18.23", "Nb 1.98 1.61 18.42", "Nb 1.92 -1.62 19.10", "Nb 0.20 6.82 19.78", "Nb 0.29 3.52 19.98", "Nb 0.29 0.21 20.36", "Nb 1.83 8.65 21.13", "Nb 1.85 5.43 21.52", "Nb 1.99 2.13 21.70", "Nb 1.82 -1.19 22.36", "Nb 0.10 7.20 23.08", "Nb 0.31 3.96 23.19", "Nb 0.29 0.79 23.49", "Nb 3.29 -2.30 24.38", "Nb 1.47 5.22 25.24", "Nb 2.60 2.64 25.26", "Nb 1.55 -0.11 25.55", "Nb -0.14 7.60 25.71"]}, "notes_on_the_results": {"doubts": ["With all its atoms free, the cleaved cell's thin grains or its second boundary changed, and r²SCAN's work of separation was 3.39 J/m². So the half of it around that boundary was held, which can leave the work a few per cent high.", "On the final mesh the cleaved cell has a force of 0.2 eV/Å left, counting its held atoms.", "The grains are distorted even in their middles (an atom's neighbours lie up to 0.17 Å from their places), so the two boundaries interact. ", "Its other forms may differ from it only in their grains' thickness."]}, "run_times": ["search for the boundary's low forms, on the learned potential NEP89 (in LAMMPS) and the learned potential PET-MAD, 4 runs: 787 to 1,064 s each on 16 vCPUs (AMD EPYC).", "r²SCAN relaxation of the bulk, in our DFT code (1 atoms): 16 s on 16 vCPUs (AMD EPYC).", "r²SCAN relaxation of one form of the boundary, with single points of it and of the perfect crystal, in our DFT code, 3 runs (56 to 64 atoms): 299 to 424 s each on 16 vCPUs (AMD EPYC 9755, Intel Xeon).", "r²SCAN single points of the bicrystal and the perfect crystal, in our DFT code, 3 runs (56 to 64 atoms): 673 to 1,259 s each on 16 vCPUs (AMD EPYC, Intel Xeon).", "search for the weakest cut, on the learned potential PET-MAD, 2 runs (56 atoms): 62 to 121 s each on 16 vCPUs (AMD EPYC, Intel Xeon).", "r²SCAN relaxation and single point of the cleaved cell, in our DFT code, 3 runs (30 to 56 atoms): 573 to 2,658 s each on 16 vCPUs (AMD EPYC, Intel Xeon).", "PBEsol relaxation of the bulk, in our DFT code (1 atoms): 12 s on 16 vCPUs (AMD EPYC).", "PBEsol single points of the bicrystal and the perfect crystal, in our DFT code (56 atoms): 322 s on 16 vCPUs (AMD EPYC).", "PBEsol single point of the cleaved cell, in our DFT code (56 atoms): 1,203 s on 16 vCPUs (Intel Xeon).", "RPBE relaxation of the bulk, in our DFT code (1 atoms): 12 s on 16 vCPUs (AMD EPYC).", "RPBE single points of the bicrystal and the perfect crystal, in our DFT code (56 atoms): 346 s on 16 vCPUs (AMD EPYC).", "RPBE single point of the cleaved cell, in our DFT code (56 atoms): 748 s on 16 vCPUs (Intel Xeon).", "search for the perfect crystal's weakest flat cut, on the learned potential PET-MAD (6 atoms): 24 s on 8 vCPUs (AMD EPYC).", "r²SCAN relaxation and single point of the cleaved cell, in our DFT code (6 atoms): 107 s on 8 vCPUs (Intel Xeon)."]}